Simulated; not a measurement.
{"formula": "Sr2GdRuO6", "space_group": "P2_1/c", "property": "lattice thermal conductivity", "of": {"temperature_K": 600}, "method": {"name": "the phonons' Boltzmann equation with three-phonon, four-phonon and isotope scattering but none by spins, and wave-like tunnelling between branches, on forces from r²SCAN", "program": "The DFT code, phono3py 4.13 and FourPhonon 1.3, with our own scripts for the force constants", "known_error": "In our test of r²SCAN near 300 K on 7 crystals with such strongly damped phonons, it was typically a factor of 1.4 from the measured value, and mostly too low. None of those was a metal or a magnet, or held hydrogen."}, "notes": ["The crystal is taken as perfectly ordered, and any mixing of its elements on one kind of site, as in a solid solution, would usually lower the conductivity, and greatly if their masses differ widely.", "The conductivity is a mean over directions, for the perfect lattice as it is at 0 K, whether or not that survives to this temperature.", "The force constants were fitted to the forces in 36 randomly displaced supercells, with Born charges found by perturbation theory with PBEsol+U, on the crystal as relaxed in that, with a U of 3.5 eV on Ru.", "The strongest bonds set the cubic forces' share, which says little of a loosely held atom.", "The carriers' medians are weighted by the heat that each mode carries, and that of the free path needn't be the product of the other two. These medians follow whichever modes still carry the heat, so more scattering can raise them.", "Branches are counted from the lowest at each wavevector.", "The phonons' mesh has 405 wavevectors, and a listed mode's share of the heat is that of all its equivalent wavevectors together. The modes nearest Γ also stand for the longer waves that the mesh misses, so their shares, and those of the lowest frequencies, depend on the mesh. The four-phonon rates are sampled at random, so the lifetime and share of a mode that is scattered mostly that way can be far off.", "Tunnelling between branches is in the conductivity, and is left out of the shares of the heat and of the medians.", "The heat capacity and the diffusivity too are the vibrations' alone.", "Wavevectors q are in the reciprocal axes of the conventional cell.", "The remaining notes are on the crystal's structure and ground state.", "r²SCAN can choose the wrong magnetic order, or give one to a crystal that really has none."], "caution": "Some of these results are doubtful; see the notes after them.", "structure": {"cell": {"a": 5.792, "b": 5.852, "c": 10.013, "beta": 124.9}, "sites": [["Sr", "4e", 0.2596, 0.0374, 0.7507], ["Gd", "2a", 0, 0, 0], ["Ru", "2d", 0.5, 0, 0.5], ["O", "4e", 0.1922, 0.0203, 0.2689], ["O", "4e", 0.2713, 0.6959, 0.0397], ["O", "4e", 0.3498, 0.23, 0.0422]], "relaxed_in": "r²SCAN", "starting_structure": "a calculated one from the Materials Project"}, "values": {"conductivity_W_per_m_K": 1.7, "conductivity_by_axis_W_per_m_K": {"a": 1.6, "b": 1.7, "c": 1.7}, "principal_conductivities_W_per_m_K": [1.6, 1.7, 1.9], "isotopically_pure_conductivity_W_per_m_K": 1.7, "conductivity_in_100_nm_grains_W_per_m_K": 1.5, "conductivity_by_axis_within_one_100_nm_grain_W_per_m_K": {"a": 1.5, "b": 1.4, "c": 1.5}, "frequency_below_which_heat_is_carried_in_100_nm_grains_cm-1": {"50%": 62, "90%": 198}, "percent_of_heat_by_the_lowest_three_branches_in_100_nm_grains": 61, "lattice_thermal_diffusivity_mm2_per_s": 0.61, "isochoric_heat_capacity_MJ_per_m3_K": 2.81, "heat_carriers": {"median_free_path_nm": 11, "median_speed_km_per_s": 2.8, "median_lifetime_ps": 3.7, "percent_of_heat_capacity_that_carries_half_the_heat": 0.43}, "frequency_below_which_heat_is_carried_cm-1": {"50%": 58, "90%": 173}, "percent_of_heat_by_frequency_cm-1": {"0 to 50": 43, "50 to 100": 31, "100 to 150": 12, "150 to 200": 6, "200 to 250": 2, "250 to 300": 1, "300 to 350": 1, "over 350": 5}, "percent_of_heat_by_branch": {"1": 21, "2": 22, "3": 24, "4": 2, "5": 3, "6": 1, "7 to 60": 27}, "modes_that_carry_the_most_heat": [{"branch": 3, "at": "q = (0, 1/9, 0)", "equivalent_wavevectors": 2, "frequency_cm-1": 37, "speed_km_per_s": 5.7, "lifetime_ps": 12, "percent_of_heat": 3.9}, {"branch": 3, "at": "q = (0, 0, 1/5)", "equivalent_wavevectors": 2, "frequency_cm-1": 52, "speed_km_per_s": 6.1, "lifetime_ps": 7.6, "percent_of_heat": 3.5}, {"branch": 3, "at": "q = (1/9, 1/9, −1/5)", "equivalent_wavevectors": 4, "frequency_cm-1": 59, "speed_km_per_s": 5.7, "lifetime_ps": 4.9, "percent_of_heat": 3.0}, {"branch": 3, "at": "q = (0, 1/9, 1/5)", "equivalent_wavevectors": 4, "frequency_cm-1": 62, "speed_km_per_s": 5.7, "lifetime_ps": 4.7, "percent_of_heat": 3.0}, {"branch": 3, "at": "q = (1/9, 0, 0)", "equivalent_wavevectors": 2, "frequency_cm-1": 44, "speed_km_per_s": 5.5, "lifetime_ps": 8.2, "percent_of_heat": 3.0}, {"branch": 3, "at": "q = (1/9, 0, −1/5)", "equivalent_wavevectors": 2, "frequency_cm-1": 43, "speed_km_per_s": 5.7, "lifetime_ps": 6.7, "percent_of_heat": 2.5}, {"branch": 2, "at": "q = (0, 1/9, 0)", "equivalent_wavevectors": 2, "frequency_cm-1": 24, "speed_km_per_s": 3.7, "lifetime_ps": 17, "percent_of_heat": 2.4}, {"branch": 3, "at": "q = (1/9, 1/9, 0)", "equivalent_wavevectors": 4, "frequency_cm-1": 62, "speed_km_per_s": 5.7, "lifetime_ps": 3.7, "percent_of_heat": 2.4}], "heat_capacity_weighted_anharmonic_linewidth_percent_of_frequency": 6.7, "cubic_forces_at_classical_thermal_displacements_percent_of_harmonic": 21, "four_phonon_percent_of_heat_carrying_phonons_scattering": 18, "tunnelling_percent_of_conductivity": 32}, "ground_state": {"method": "r²SCAN", "program": "dft", "energy_above_hull_meV_per_atom": 0, "magnetic_order": "antiferromagnetic"}, "notes_on_the_results": {"notes": ["The direction of the lowest principal value lies 21° from a.", "The forces are those of the antiferromagnetic state that was calculated, at 0 K. Its spins then have less symmetry than the crystal, so the fit averages the force constants over their domains, and misses the harmonic forces by 0.2%. Heat that the spins carry is left out, and so is their scattering of phonons. That scattering would lower the lattice's part, above all where the spins are disordered. In our test at 300 K, MnF₂, MnO and MnTe, and NiO and Fe₂O₃ with a U, came out at 0.7 to 1.4 times their measured conductivities, but Cr₂O₃ at 3.4 times.", "The conductivity would be 17% higher without four-phonon scattering, and unchanged in the relaxation-time approximation.", "Our own correction for the longest sound waves, which phono3py's mesh samples poorly, gives 12% of the conductivity.", "The grains' walls are taken to scatter every phonon. The conductivity in grains includes 0.54 W/(m K) of tunnelling, which was calculated again with the walls' scattering added to the modes' widths. The values by axis within one grain include tunnelling.", "Tunnelling isn't calculated again for the mean values without four-phonon scattering and with one isotope of each element, but is held at 0.54 W/(m K).", "By the fitted force constants, the lowest optical mode at Γ is 81 cm⁻¹, with 41% of its kinetic energy on Sr, 40% on Gd and 11% on O; and the lowest mode of the waves that double the cell, at q = (0, 0, 1/2), is 54 cm⁻¹, moving the atoms mostly along a, with 36% of its kinetic energy on Sr, 34% on Gd, 16% on O and 13% on Ru. A mode can be low because its atoms are heavy, so these shares needn't show which atom is held most loosely.", "At 600 K its phonons are strongly damped. Heat then also shifts their frequencies, which is left out, and can change the value by a third or more.", "A separate calculation of its harmonic spectrum, by frozen waves, found no imaginary mode at its own wavevectors.", "The remaining notes are on the crystal's structure and ground state.", "In rougher runs, whose k-points may differ, another magnetic order lies only 1.9 meV per Gd or Ru atom above the one that is given, and has a gap in r²SCAN that is about 0.4 eV wider.", "Without a U, the gap in r²SCAN of a compound with moments on an open d shell can be several times too narrow.", "The ground state leaves out spin–orbit coupling, which is strong on Ru, and can change or remove the moments, and with them the order and any gap."]}, "run_times": {"this_property": ["Drawing of randomly displaced supercells: 3 s on 4 vCPUs (AMD EPYC).", "r²SCAN single point, 22 runs (spin-polarised): from 5 s (200 atoms, 2 k-points) to 9 s (200 atoms, 2×2×2 k-mesh) on one H100 GPU, summing to 2.1 min.", "r²SCAN single point, 11 runs (spin-polarised): from 62 s (200 atoms, 2 k-points) to 7.4 min (200 atoms, 2×2×2 k-mesh) on 16 vCPUs, summing to 29 min.", "r²SCAN single point, 7 runs (spin-polarised): from 1.8 min (120 atoms, 4 k-points) to 3.0 min (160 atoms, 2 k-points) on 4 vCPUs, summing to 16 min.", "PBEsol+U single point (40 atoms, 16 k-points, spin-polarised): 11 s on 16 vCPUs (AMD EPYC).", "PBEsol+U single point (40 atoms, 90 k-points, spin-polarised): 4 s on one H100 GPU.", "PBEsol+U relaxation (40 atoms, 16 k-points, spin-polarised, 5 steps): 73 s on 4 vCPUs (Intel Xeon 6975P-C).", "PBEsol+U single point with band energies (40 atoms, 90 k-points, bands at 80 k-points, spin-polarised): 6 s on one H100 GPU.", "PBEsol+U single point with band energies (40 atoms, 90 k-points, bands at 7 k-points, spin-polarised): 90 s on 4 vCPUs (Intel Xeon 6975P-C).", "PBEsol+U DFPT permittivity and Born charges with their ground state (40 atoms, 48 k-points, spin-polarised): 27 min on 32 vCPUs (AMD EPYC).", "phono3py and FourPhonon, phonon Boltzmann transport with three-phonon scattering and randomly sampled four-phonon processes, after a fit of force constants to given forces (20 atoms, 405 three-phonon q-points): 7.8 min on 16 vCPUs (AMD EPYC).", "Together these used 26 vCPU-hours and 2.2 min of an H100."]}}